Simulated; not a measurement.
{"formula": "Na4Si2Se5", "space_group": "P-1", "property": "electric field gradients and quadrupole couplings", "method": {"name": "r²SCAN", "program": "dft", "known_error": "In our tests on 74 crystals, 83 quadrupole couplings of various elements lay typically 10% from the measured ones, and within 25% four times in five, though small ones can be far off."}, "notes": ["The gradients are for atoms at rest. Vzz is the tensor's principal value of largest size. A coupling is the size of eQVzz/h, for the isotope's tabulated quadrupole moment Q (Stone, IAEA, INDC(NDS)-0833, 2021). A site's number counts its element's sites in the structure's order.", "The remaining notes are on the crystal's structure and ground state.", "The gap in r²SCAN is typically 20 to 30% too narrow, by our tests."], "caution": "Some of these results are doubtful; see the notes after them.", "values": {"sites": {"Na1": {"Vzz_1e21_V_per_m2": -0.42, "asymmetry": 0.81, "Vzz_axis": "at 41° to its shortest bond (to Se)", "isotope": "23Na", "quadrupole_coupling_size_MHz": 1.04, "highest_NQR_line_MHz": 0.576}, "Na2": {"Vzz_1e21_V_per_m2": 1.12, "asymmetry": 0.4, "Vzz_axis": "towards a neighbouring Se", "isotope": "23Na", "quadrupole_coupling_size_MHz": 2.82, "highest_NQR_line_MHz": 1.45}, "Na3": {"Vzz_1e21_V_per_m2": -0.96, "asymmetry": 0.82, "Vzz_axis": "towards a neighbouring Se", "isotope": "23Na", "quadrupole_coupling_size_MHz": 2.42, "highest_NQR_line_MHz": 1.34}, "Na4": {"Vzz_1e21_V_per_m2": -0.145, "asymmetry": 0.86, "Vzz_axis": "at 36° to its shortest bond (to Se)", "isotope": "23Na", "quadrupole_coupling_size_MHz": 0.366, "highest_NQR_line_MHz": 0.204}, "Na5": {"Vzz_1e21_V_per_m2": -0.77, "asymmetry": 0.38, "Vzz_axis": "towards a neighbouring Se", "isotope": "23Na", "quadrupole_coupling_size_MHz": 1.94, "highest_NQR_line_MHz": 0.991}, "Si1": {"Vzz_1e21_V_per_m2": 3.92, "asymmetry": 0.84}, "Si2": {"Vzz_1e21_V_per_m2": 4.01, "asymmetry": 0.85}, "Se1": {"Vzz_1e21_V_per_m2": 28.3, "asymmetry": 0.2}, "Se2": {"Vzz_1e21_V_per_m2": 27.8, "asymmetry": 0.18}, "Se3": {"Vzz_1e21_V_per_m2": 29.2, "asymmetry": 0.19}, "Se4": {"Vzz_1e21_V_per_m2": -26.3, "asymmetry": 0.74}, "Se5": {"Vzz_1e21_V_per_m2": 28.3, "asymmetry": 0.16}}}, "structure": {"cell": {"a": 7.049, "b": 8.017, "c": 10.534, "alpha": 73.15, "beta": 70.52, "gamma": 80.9}, "sites": [["Na", "1a", 0, 0, 0], ["Na", "1h", 0.5, 0.5, 0.5], ["Na", "2i", 0.0852, 0.4794, 0.3139], ["Na", "2i", 0.2046, 0.0006, 0.593], ["Na", "2i", 0.2743, 0.499, 0.8984], ["Si", "2i", 0.3814, 0.1505, 0.1673], ["Si", "2i", 0.425, 0.8461, 0.2278], ["Se", "2i", 0.0683, 0.241, 0.1539], ["Se", "2i", 0.1697, 0.75, 0.4214], ["Se", "2i", 0.2683, 0.2447, 0.7476], ["Se", "2i", 0.3672, 0.7538, 0.049], ["Se", "2i", 0.4589, 0.2473, 0.3226]], "relaxed_in": "r²SCAN", "starting_structure": "a guess, made by putting other elements into another crystal's structure, and relaxing or resizing it with learned potentials"}, "ground_state": {"method": "r²SCAN", "program": "dft", "energy_above_hull_meV_per_atom": 0, "magnetic_order": "none"}, "notes_on_the_results": {"notes": ["Where the asymmetry is near 1, Vzz's sign and axis say little."]}, "run_times": {"this_property": ["r²SCAN single point with electric field gradients (22 atoms, 72 k-points): 21 s on 16 vCPUs (Intel Xeon)."]}}